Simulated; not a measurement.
{"formula": "Ac2CoSnO6", "space_group": "C2/m", "property": "altermagnetism and spin splitting", "method": {"name": "r²SCAN+U (U = 2.3 eV on Co)", "program": "dft", "known_error": "Its classing of a given order agreed with a second analysis for all 137 antiferromagnets in our tests, so it is as sure as the calculated order and structure."}, "notes": ["These values belong to the calculated collinear order, which may well not be the real one, and another order would have others.", "The values leave out spin–orbit coupling.", "The remaining notes are on the crystal's structure and ground state.", "In our tests on oxides, the gap in r²SCAN with a U missed measured ones by 0.5 eV on average, and was about as often too wide as too narrow.", "r²SCAN+U can choose the wrong magnetic order, or give one to a crystal that really has none."], "values": {"is_altermagnet": false, "largest_spin_moment_within_a_sphere_μB": 2.61}, "structure": {"cell": {"a": 10.034, "b": 5.726, "c": 5.837, "beta": 125.6}, "sites": [["Co", "2a", 0, 0, 0], ["Ac", "4i", 0.2512, 0, 0.7581], ["Sn", "2d", 0, 0.5, 0.5], ["O", "4i", 0.2543, 0, 0.3348], ["O", "8j", 0.0449, 0.2514, 0.7913]], "relaxed_in": "r²SCAN+U (U = 2.3 eV on Co)", "starting_structure": "a calculated one from the Alexandria database"}, "ground_state": {"method": "r²SCAN+U", "program": "dft", "energy_above_hull_meV_per_atom": 0, "magnetic_order": "antiferromagnetic"}, "notes_on_the_results": {"notes": ["In the calculated order, spins are parallel out to 5.73 Å, and opposed in all of the Co–Co pairs at 5.78 Å and in none at 5.84 Å. The real crystal's pattern can be another.", "It isn't an altermagnet, since a translation takes one spin's atoms to the other's, which makes the two spins' bands the same at every k-point. None of the orders that were searched is one."]}}